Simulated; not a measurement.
{"formula": "CaCuAlGe2", "space_group": "I-4m2", "property": "plasma frequency and Fermi velocity", "method": {"name": "r²SCAN", "program": "The DFT code and BoltzTraP2 26.3.1", "known_error": "In our tests on 28 metals, its plasma frequencies missed the measured ones by 13% in the median and were mostly too high, most of all in the magnets Fe and FeSn, at 1.7 and 2.6 times the measured."}, "notes": ["BoltzTraP2 interpolated the bands from 525 irreducible k-points. The sums over the Fermi surface are at 300 K, without spin–orbit coupling. The plasma frequency is Drude's, unscreened. All electrons are taken to have one mean free path λ, which isn't calculated. Correlations that make electrons heavier are left out."], "structure": {"cell": {"a": 4.137, "c": 10.797}, "sites": [["Ca", "2a", 0, 0, 0], ["Cu", "2c", 0, 0.5, 0.25], ["Al", "2d", 0, 0.5, 0.75], ["Ge", "4e", 0, 0, 0.383]], "relaxed_in": "r²SCAN", "starting_structure": "a calculated one from the Alexandria database"}, "values": {"plasma_frequency_eV": 3.91, "rms_fermi_velocity_1e5_m_per_s": 5.44, "resistivity_times_mean_free_path_1e-16_ohm_m2": 19.8, "lowest_plasma_frequency_eV": 3.74, "highest_plasma_frequency_eV": 4.0, "resistivity_times_mean_free_path_along_best_axis_1e-16_ohm_m2": 18.9, "resistivity_times_mean_free_path_along_worst_axis_1e-16_ohm_m2": 20.4}, "ground_state": {"method": "r²SCAN", "program": "dft", "energy_above_hull_meV_per_atom": 68, "magnetic_order": "none"}, "notes_on_the_results": {"notes": ["The plasma frequency is 4.00 eV in the ab plane and 3.74 along c, with a root mean square of 3.91. On their own k-mesh, these sums have 0.37 states per eV and atom at the Fermi level.", "The resistivity times λ is 20.4 × 10⁻¹⁶ Ω m² in the ab plane and 18.9 along c, with a harmonic mean of 19.8."]}, "run_times": {"this_property": ["r²SCAN single point with band energies, 4 runs (5 atoms, 512 k-points): from 11 s (bands at 89 k-points) to 22 s (bands at 320 k-points) on 4 vCPUs (AMD EPYC), summing to 74 s.", "r²SCAN single point with band energies (5 atoms, 512 k-points, bands at 525 k-points): 11 s on 16 vCPUs (AMD EPYC).", "BoltzTraP2, band interpolation and Boltzmann transport, 3 runs (5 atoms, 3 bands): from 9 s (89 irreducible k-points) to 10 s (525 irreducible k-points) on 4 vCPUs (AMD EPYC), summing to 29 s.", "Together these used 9.8 vCPU-minutes."]}}